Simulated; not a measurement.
{"formula": "Mg2NbN3", "space_group": "C2/c", "property": "point defect", "of": {"defect": "interstitial H"}, "method": {"name": "HSE06 supercell at one k-point, with the atoms held where r²SCAN left them after a search in PBEsol, and corrected for its size", "program": "VASP 6.6.1, with our DFT code for the band gap and the permittivities, and pydefect 0.10.1 for the correction", "known_error": "Hydrogen's levels were 0.09 eV from measured ones on average in eight semiconductors."}, "notes": ["Charges from +1 to −1 were calculated, in a supercell of 72 atoms whose images lie 9.5 Å apart. There, at one mean-value k-point, away from Γ, VASP relaxed twelve defect structures with PBEsol, and then, with r²SCAN, the best at each charge that the defect held. A relaxation stops, often at its first step in the second functional, once it is predicted to gain under 4 meV more in the first or 8 meV in the second, and that gain is counted. One that runs out of steps may have up to 50 meV left. The size correction (after Kumagai and Oba) uses a static permittivity of 11 to 76 by axis.", "Only its likeliest places were calculated, so a lower one may have been missed. Only the nearest neighbours are listed, so longer bonds may be left out.", "The remaining notes are on the crystal's structure and ground state.", "The gap in r²SCAN is typically 20 to 30% too narrow, by our tests."], "structure": {"cell": {"a": 9.485, "b": 6.153, "c": 5.7, "beta": 117.83}, "sites": [["Mg", "8f", 0.1649, 0.0806, 0.0772], ["Nb", "4e", 0, 0.4106, 0.25], ["N", "4e", 0, 0.0995, 0.25], ["N", "8f", 0.1563, 0.4303, 0.0736]], "relaxed_in": "r²SCAN", "starting_structure": "a calculated one from the Materials Project"}, "values": {"host_band_gap_eV": 2.31, "stable_charges": [1, -1], "transition_levels": [{"charges": "+1/-1", "above_valence_band_eV": 2.0, "below_conduction_band_eV": 0.3}]}, "ground_state": {"method": "r²SCAN", "program": "our DFT code", "energy_above_hull_meV_per_atom": 0, "magnetic_order": "none"}, "notes_on_the_results": {"notes": ["VASP then ran HSE06 on three of the defect's structures and on the perfect cell, with the atoms held. Those are the states that were stable in r²SCAN or might become so, and the hybrid hasn't tested any other charge. The valence-band top is the perfect cell's highest level, moved by r²SCAN's step from its k-point to the true top, and the gap of 2.3 eV is HSE06's by our DFT code.", "As the Fermi level rises through the gap, the defect's charge goes from +1 to −1. (+1/−1) lies 2.00 eV above the valence-band top and 0.30 eV below the conduction-band bottom. It takes more than one electron at once (negative U), and there the charge 0 lies 0.28 eV higher by a hydrogen-like estimate.", "Counting from the valence-band top, the study from r²SCAN's energies, in the same gap, has (+1/−1) at 1.94 eV.", "At a charge of +1, it has 1 N at 1.04 Å. At a charge of −1, it has 1 Nb at 1.91 Å, 2 Mg at 2.22 to 2.32 Å and 3 N at 2.28 to 2.31 Å."]}, "run_times": {"this_property": ["Our DFT code, r²SCAN single point (12 atoms, 60 k-points): 6 s on 4 vCPUs (Intel Xeon 6975P-C).", "Our DFT code, HSE06 single point with band energies (12 atoms, 60 k-points, bands at 5 k-points): 46 s on 16 vCPUs (AMD EPYC).", "Our DFT code, r²SCAN single point with band energies (12 atoms, 5×5×5 k-mesh, bands at 4 k-points): 9 s on 4 vCPUs (AMD EPYC).", "Our DFT code, r²SCAN DFPT Γ-point phonons, permittivity and Born charges with their ground state (12 atoms, 105 k-points, further k-points of its own for the field's response): 44 s on 16 vCPUs (Intel Xeon).", "pydefect, finite-size charge corrections, 14 runs: 2 to 4 s each on 4 vCPUs (AMD EPYC), summing to 39 s.", "Its runs, timed or not, include those on the perfect crystal, and the semilocal search for the defect's structures."]}}